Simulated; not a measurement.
{"material": "amorphous In₁₁Se₅₀Te₃₉", "family": "infrared chalcogenide glasses", "design": {"base": "Se", "second": "In", "second_percent": 11, "third": "Te", "third_percent": 39, "fourth": null, "fourth_percent": 0}, "nominal_atomic_percent": {"In": 11.0, "Se": 50.0, "Te": 39.0}, "method": "One cell of this glass. A learned potential (a NEP) made a melt of about 100 atoms at 1400 K. The DFT code then cooled it on r²SCAN+rVV10's own forces, from 1200 to 300 K at 14 K/ps under 0.3 GPa, at Γ, with large-core PAW datasets, a cutoff of 300 eV, a smearing of 0.15 eV, steps of 10 fs and a loose convergence of the electrons. It then relaxed the atoms and the volume at 0 K, with its usual datasets. One cell's values scatter about the glass's. The load was chosen to bring six trial glasses near their measured densities when a learned potential cooled them. So fast a quench leaves more disorder than a real glass has, and the composition may really crystallise or unmix. The DFT code calculated the cells in r²SCAN+rVV10 at Γ, without spin. A cell counts as relaxed if no force is over 0.15 eV/Å. A learned potential proposes how the ions follow a strain or a field, and directions in which it slides are pinned. That can leave one cell's modulus a fifth too high. The moduli are Voigt's averages, an upper bound. Neighbours are counted within 0.4 Å of the sum of their covalent radii but not across four-membered rings, and their means are over the atoms. The mean bond length averages each kind of bond's median. The formation energy is from the elements' crystals, in the same build and at the same cutoff but on their own k-meshes, with no correction. The electrons' responses are plain r²SCAN's. ε∞ and the Born charges are by perturbation theory, on a shifted 2×2×2 mesh. The spectrum is the DFT code's, of independent electrons on a 2×2×2 mesh, with the empty bands raised by HSE06's shift. Tauc's line is fitted where α is 100,000 to 400,000 per cm. The index is at 1550 nm, from that spectrum alone. The index leaves out the defects' absorption, below the Tauc gap or under 0.25 eV in r²SCAN. From that cut up to the foot of the range of Tauc's fit, or to 0.2 eV above the cut if that is higher, ε₂ is capped by a curve of Tauc's form, (1 − cut/E)², which is scaled to meet the spectrum there, so that ε₂ falls to zero with no step. That shape is a choice. The cut, and the share of ε₂ that the cap keeps, are the whole glass's. A nearly gapless cell's index can be a fifth from the others'. In plain r²SCAN this cell's gap is 0.85 eV at Γ, but 0.78 eV on the spectrum's mesh, so a gap at Γ overstates its band gap.", "check_against_measurements": "None of these values has been checked against measurements.", "atoms_in_the_cell": {"In": 12, "Se": 50, "Te": 39}, "density_g_per_cm3": 5.174, "youngs_modulus_gpa": null, "mean_coordination": 2.515, "mean_bond_length_angstrom": 2.633, "formation_energy_ev_per_atom": -0.102, "static_dielectric_constant": 21.219, "refractive_index": 3.362, "tauc_gap_ev": 0.985, "bulk_modulus_gpa": null, "shear_modulus_gpa": null, "electronic_dielectric_constant": 11.035, "hse06_gap_between_levels_at_gamma_ev": 1.212, "failures": [], "structure_relaxed_by_dft": {"cubic_cell_side_angstrom": 14.898, "positions_angstrom": {"In": [[10.272, 7.181, 9.803], [1.494, 2.306, 5.591], [9.57, 7.242, 13.536], [13.756, 2.023, 2.83], [7.352, 0.276, 5.406], [3.6, 7.396, 10.426], [3.747, 11.208, 6.463], [6.912, 5.729, 10.611], [3.781, 3.941, 8.638], [5.393, 3.549, 4.935], [5.046, 7.462, 6.599], [1.146, 9.295, 5.328]], "Se": [[13.887, 7.983, 5.696], [4.945, 14.052, 5.567], [11.798, 1.573, 13.82], [8.827, 8.832, 7.177], [2.572, 1.726, 7.897], [13.925, 0.546, 8.438], [7.054, 2.571, 6.575], [8.819, 5.329, 8.556], [5.011, 6.483, 12.62], [2.671, 8.876, 3.119], [10.281, 4.741, 13.092], [11.522, 14.344, 11.117], [13.983, 7.681, 9.632], [5.832, 11.687, 9.544], [7.463, 9.897, 14.824], [6.189, 8.094, 4.338], [2.67, 9.727, 11.04], [3.832, 5.15, 6.321], [8.404, 6.583, 6.544], [6.842, 5.096, 3.445], [2.08, 5.346, 10.111], [0.787, 4.754, 4.98], [8.21, 14.492, 10.57], [1.816, 1.45, 12.9], [1.839, 11.071, 0.599], [5.793, 7.719, 9.103], [7.447, 11.67, 4.315], [10.353, 11.299, 13.114], [2.615, 13.111, 11.017], [2.885, 8.802, 7.255], [5.688, 3.355, 10.223], [12.118, 8.064, 13.408], [13.96, 10.074, 2.849], [4.506, 3.551, 0.203], [7.426, 1.76, 13.228], [7.999, 7.695, 0.629], [10.924, 11.616, 4.369], [9.186, 12.907, 1.09], [0.211, 0.43, 4.384], [8.797, 3.913, 11.48], [6.213, 11.166, 7.298], [11.07, 8.673, 7.885], [14.79, 14.043, 0.536], [12.973, 3.555, 14.347], [11.47, 3.435, 7.669], [3.476, 2.343, 3.601], [1.619, 11.855, 5.101], [7.635, 1.07, 2.885], [14.842, 2.596, 0.528], [8.387, 8.032, 11.392]], "Te": [[12.321, 3.315, 10.07], [12.762, 12.504, 2.888], [8.939, 3.827, 4.208], [11.394, 0.53, 2.999], [12.49, 6.033, 11.272], [14.688, 6.373, 7.479], [3.596, 4.299, 12.703], [0.178, 2.604, 9.408], [12.093, 8.73, 1.8], [6.989, 3.686, 0.026], [0.641, 8.975, 12.412], [13.255, 4.487, 4.086], [2.053, 12.932, 8.444], [3.981, 12.026, 14.259], [5.38, 9.898, 13.259], [11.86, 9.984, 11.528], [13.019, 12.187, 7.607], [10.406, 5.278, 2.342], [3.718, 6.58, 2.529], [9.498, 0.989, 8.778], [1.295, 5.576, 13.993], [0.207, 10.917, 8.892], [6.832, 13.788, 1.745], [13.19, 1.906, 6.349], [9.14, 10.712, 2.686], [1.514, 5.069, 1.849], [2.223, 0.065, 0.138], [3.911, 14.71, 3.37], [11.917, 13.264, 13.461], [3.723, 0.47, 11.34], [5.903, 14.766, 14.098], [1.85, 8.376, 14.769], [5.089, 10.311, 3.716], [14.765, 11.844, 13.951], [6.002, 14.235, 9.35], [10.008, 1.37, 0.744], [11.112, 12.293, 9.614], [10.57, 7.631, 3.884], [9.583, 14.127, 6.692]]}}, "notes_on_the_results": {"why_null": "Values of youngs_modulus_gpa, bulk_modulus_gpa and shear_modulus_gpa that aren't known to be sound are left out."}, "run_times": ["melt and quench on a learned NEP in LAMMPS, and an anneal on PET-MAD-S 1.6, of which only 4 hot melts are used here, 6 runs (97 to 103 atoms): 929 to 1,430 s each on 4 vCPUs (AMD EPYC).", "r²SCAN+rVV10 dynamics in the DFT code, for one of a quench's four stages, 16 runs (97 to 103 atoms): 185 to 295 s each on one H100.", "r²SCAN+rVV10 relaxation, 4 runs (97 to 103 atoms): 153 to 240 s each on 8 vCPUs (Intel Xeon).", "r²SCAN optical spectrum and HSE06 levels in the DFT code, 4 runs (97 to 103 atoms): 325 to 616 s each on 16 vCPUs (Intel Xeon).", "r²SCAN+rVV10 elastic constants in the DFT code, with the ions' moves proposed by the learned potential PET-MAD-S 1.6, 4 runs (97 to 103 atoms): 181 to 354 s each on 16 vCPUs (AMD EPYC).", "r²SCAN response to a field in the DFT code, 4 runs (97 to 103 atoms): 23 to 28 s each on one H100.", "r²SCAN+rVV10 force constants in the DFT code, along moves proposed by the learned potential PET-MAD-S 1.6, 4 runs (97 to 103 atoms): 164 to 191 s each on 16 vCPUs (AMD EPYC, Intel Xeon)."]}